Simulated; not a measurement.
{"formula": "LiMg2RuH7", "space_group": "P6_3/mmc", "property": "point defect", "of": {"defect": "H vacancy", "site": ["H", "2c", "1/3", "2/3", 0.25]}, "method": {"name": "r²SCAN supercell at one k-point, searched from several starting structures in PBEsol, corrected for its size, and set against HSE06's band edges", "program": "VASP 6.6.1, with our DFT code for the band edges and the permittivity, and pydefect 0.10.1 for the correction", "known_error": "Seven anion vacancies' levels were 0.6 eV from measured ones on average; formation energies were 0.5 eV off for Schottky and Frenkel pairs, nearly all in halides, and a like calculation of neutral oxygen vacancies was 0.8 eV off."}, "notes": ["In such a compound of Ru, HSE06's gap may be too wide as well as too narrow, and the levels' depths err with it. The edges' error also passes into the formation energies of charged states, and of those with a shallow or localised carrier.", "The remaining notes are on the crystal's structure and ground state.", "The gap in r²SCAN is typically 20 to 30% too narrow, by our tests."], "caution": "Some of these results are doubtful; see the notes after them.", "structure": {"cell": {"a": 4.676, "c": 10.605}, "sites": [["Li", "2b", 0, 0, 0.25], ["Mg", "4f", "1/3", "2/3", 0.0755], ["Ru", "2a", 0, 0, 0], ["H", "2c", "1/3", "2/3", 0.25], ["H", "12k", 0.1658, 0.3316, 0.5951]], "relaxed_in": "r²SCAN", "starting_structure": "a measured one, of the deuterated compound, from the Crystallography Open Database"}, "values": {"host_band_gap_eV": 4.54, "stable_charges": [1, 0, -1], "further_charges_may_be_stable": true, "transition_levels": [{"charges": "+1/0", "above_valence_band_eV": 3.38, "below_conduction_band_eV": 1.17}, {"charges": "0/-1", "above_valence_band_eV": 3.68, "below_conduction_band_eV": 0.86}], "formation_energy_with_fermi_level_at_valence_band_top_eV": {"+1": -2.49, "0": 0.89, "-1": 4.57}, "formation_energy_with_fermi_level_in_mid_gap_eV": -0.22, "growth_for_these_energies": {"chemical_potentials_from_elements_at_0_K_eV": {"H": -0.44}, "in_equilibrium_with": ["solid LiH from the Materials Project", "solid Mg₂RuH₄ from the Materials Project"]}, "unpaired_electrons": {"+1": 0, "0": 1, "-1": 0}, "capture_of_a_carrier": {"charge_before": 0, "captures": "hole", "zero_phonon_line_eV": 3.38, "relaxation_energy_eV": 1.19, "mean_phonon_energy_meV": 43, "huang_rhys_factor": 27.4, "classical_barrier_to_nonradiative_capture_eV": 1.01, "emission_peak_if_radiative_eV": 2.19, "emission_width_at_300_K_eV": 0.65}}, "ground_state": {"method": "r²SCAN", "program": "our DFT code", "energy_above_hull_meV_per_atom": 0, "magnetic_order": "none"}, "notes_on_the_results": {"notes": ["Charges from +1 to −1 were calculated, in a supercell of 88 atoms whose images lie 9.4 Å apart. There, at one mean-value k-point, away from Γ, VASP relaxed eight defect structures with PBEsol, and then, with r²SCAN, the best at each charge that the defect held. A relaxation stops, often at its first step in the second functional, once it is predicted to gain under 4 meV more in the first or 8 meV in the second, and that gain is counted. One that runs out of steps may have up to 50 meV left. The size correction (after Kumagai and Oba) uses a static permittivity of 6 to 22 by axis. Of two sites it is on the one that is lowest at a charge of +1, by 1.50 eV in PBEsol. Its other charges were started only there, and on another site its levels may differ.", "Aligned by the mean electrostatic potential, HSE06's valence-band top lies 0.70 eV below r²SCAN's, and its conduction-band bottom 0.34 eV above r²SCAN's, whose gap is 3.51 eV with the supercell's settings. Unless it is said below, a deep level stays put while those edges move, so its depth changes by that edge's shift.", "At a charge of +1, its 2 nearest Mg (at first 1.85 Å away) move about 0.3 Å outwards. At a charge of 0, with one unpaired electron and 80% of the atoms' spin on two Mg and six Ru, its 2 nearest Mg (at first 1.85 Å away) move about 0.05 Å inwards. At a charge of −1, its 2 nearest Mg (at first 1.85 Å away) move about 0.3 Å inwards.", "By these energies the crystal can't form from H₂ at 1000 K and 1 bar (−0.71 eV for H), so the growth that needs the least of that gas is taken, whether or not it is the best.", "At a charge of 0 the defect can capture a hole from the valence-band top, which frees 3.38 eV. The atoms then move, by 2.9 amu^½ Å in mass-weighted distance, and give 1.19 eV to phonons, so the emission peaks at 2.19 eV. Of that relaxation, 0.41 eV is the correction for the cell's size, mostly for the ions' polarisation beyond it. The motion and its forces are only those within the cell. By the forces that set off that motion, the phonons' mean energy is 43 meV, and so the Huang–Rhys factor is 27. That makes the band 0.53 eV wide at half its height in the cold, and 0.65 eV at 300 K. The two states' parabolas cross 1.0 eV up, which is the classical barrier to capture without light. Any error in HSE06's gap passes into these energies. Stiff modes rule the phonons' mean energy, so the Huang–Rhys factor is a lower bound. The hole is taken from its band's edge, though by this method it first traps itself in this crystal, by 0.97 eV, which would lower the zero-phonon line by as much. In our tests in GaN, this method's emission peaks were 0.15 to 0.9 eV too low.", "A separate search, for the crystal's doping limits, found this defect lower, with a formation energy at the valence-band top of 3.99 eV at a charge of −1, though perhaps on another site. So a stable charge or a level may be missing or wrong here.", "With the Fermi level less than 2.49 eV above the valence-band top its energy is below zero, so it would form until it had pushed the Fermi level back."]}, "run_times": {"this_property": ["Our DFT code, r²SCAN single point (22 atoms, 75 k-points): 7 s on 4 vCPUs (Intel Xeon).", "Our DFT code, HSE06 single point with band energies (22 atoms, 32 k-points, bands at 1 k-point): 15 s on 16 vCPUs (Intel Xeon).", "Our DFT code, r²SCAN single point with band energies (22 atoms, 108 k-points, bands at 4 k-points): 9 s on 4 vCPUs (Intel Xeon).", "Our DFT code, r²SCAN DFPT Γ-point phonons, permittivity and Born charges with their ground state (22 atoms, 75 k-points, further k-points of its own for the field's response): 27 s on 16 vCPUs (AMD EPYC).", "pydefect, finite-size charge corrections, 9 runs: 2 to 3 s each on 4 vCPUs, summing to 23 s.", "Its runs, timed or not, include those on the perfect crystal, and any on an element, but not those behind its hull of competing phases."]}}